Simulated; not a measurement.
{"subject": "A step of wet etching: the In–As bond of In(OH)₂(H₂O)–AsH₂, attacked in water by HF, with no further water molecules", "context": "The cluster is a free molecule that stands for one site of InAs, with no lattice to hold it. A metal starts with at most four neighbours here, fewer than it has in many solids, and so may react far more easily than its film. Its levels include its uptake of water, which is taken to be fast, so they aren't like for like with a nonmetal's. It can take up only the case's own few waters, which it shares with any second metal, so it may still have too few. The etchant is met in dilute HF. Clusters and etchants are crossed systematically, so this needn't be a workable etch, and one step's rate isn't a film's etch rate.", "cluster_smiles": "[OH][In:1]([OH])(<-[OH2])[AsH2:2]", "etchant_smiles": "[FH:3]", "numbered_atoms": "1 is the centre, 2 leaves it, and 3 or an atom like it attacks. Protons on N, O, S and halogens are free to move, so the names are of the starting forms.", "total_charge": 0, "method": {"search": "A learned potential (OrbMol-v2), with a correction for the solvent that we fitted to DFT, searched at random for the complexes, intermediates and saddles, with protons passing directly or by way of the other molecules. It kept only paths on which the named etchant breaks the named bond, though a water may bind the centre too, and which leave the cluster's other bonds whole. So an attack by another of the molecules, on another bond or on a capping group may be faster. Most of that search ran on a quicker network that we taught to copy the potential, which then refined the lowest. A second search tried more of the waters on each metal, and other ways of sharing them and their protons, at the minima and saddles of the likelier paths, and a third did so again at those that then seemed to decide the barrier. DFT converged those that seemed clearly lower, and ωB97M-V chose among them. B3LYP-D4 binds each of a metal's ligands about 10 kJ/mol more weakly than ωB97M-V. That, and its liking for H₃O⁺, were then allowed for in choosing those forms, the paths and the side wells. All structures are closed shells, so no path by way of radicals, or of the solid's own electrons and holes, was searched.", "structures_and_vibrations": "B3LYP-D4 in PySCF, in a C-PCM continuum of water with SMD's radii (but at least 2 Å for metals), then converged the lowest candidates, followed each saddle downhill to both its ends by relaxations in short steps, and gave the vibrations, by differences of its forces. Its basis is def2-SVP on H to F, and def2-TZVP on heavier atoms without the main groups' f functions, with diffuse functions on N, chalcogens and halogens. Every structure, vibration and energy here is from DFT or beyond. ", "energies": "Final energies are single points by PySCF, in the def2-TZVPD basis with density fitting, in SMD's continuum of water at 25 °C, with SMD18's radii for Br and I and at least 2 Å for each metal. Elements past Kr have def2's scalar-relativistic core potentials, and there is no other relativity, no spin–orbit coupling and no counterpoise correction. The second continuum is C-PCM, with 1.2 times the van der Waals radii (1.32 Å for H, and at least 2.4 Å for metals) and no surface tensions. The values in a vacuum are on the same structures. There most ions with two or more negative charges don't bind their last electrons, which only the basis holds in. CCSD(T) is a composite estimate of its basis limit in a vacuum, with ωB97M-V's solvation energy added: Hartree–Fock in quadruple zeta, MP2's correlation extrapolated from triple and quadruple zeta (both by PySCF), and Psi4's DLPNO-CCSD(T) less its local MP2 in triple zeta, with its normal cut-offs, but for a tight one on pairs and looser ones on triples. The bases are jun-cc-pV(n+d)Z for H, B to F and Al to Cl, cc-pwCVnZ for the d block, and aug-cc-pwCVnZ less its highest diffuse shell for the heavier p block, with core potentials from Cu on. The d block's outer cores and the heavier p block's d shells are correlated, and other cores are frozen. On 14 small reactions of ours, the local approximation was 0.014 eV (0.6% of their mean size) from canonical CCSD(T) on average, and at most 0.04 eV (3%), and bound every complex a little too weakly.", "charges_and_bond_orders": "Charges, Wiberg's bond orders (both in intrinsic atomic orbitals) and frontier levels are ωB97M-V's in SMD. Atoms are numbered by their lines in that point's own structure, and angles are in degrees.", "free_energies": "A free energy adds to each method's energy the zero-point and thermal terms of a rigid rotor and harmonic oscillator, with Grimme's free-rotor entropy for soft modes, at 1 mol/L. Each state is the lowest arrangement that was found for it, with no symmetry number or entropy of conformers, so values are for one bond. Changes of conformer and of hydrogen bonds, the moves of protons away from an intermediate's centre or within the reactants' and products' complexes, and a metal's uptake of water are all taken to be fast.", "barriers_and_rates": "The barrier is the largest rise in free energy along the path, from the separate reactants, their complex, or any intermediate that is reached before that rise's top. B3LYP-D4, with estimated thermal terms, judges which minima off the path are so reached. But where such a minimum seemed deep enough to raise the barrier, and its way in lay within about 30 kJ/mol of that top, ωB97M-V at 25 °C settles it for all methods. Every method's barrier is along the path that is lowest by ωB97M-V, which needn't be its own lowest. Rates are Eyring's, with no tunnelling or recrossing. The continuum is that of pure water at 25 °C at every temperature, which is a rough stand-in for a hot or concentrated bath, and its own entropy is counted in the energy. Bringing molecules together costs a gas's entropy here, so a barrier from the separate reactants probably grows too fast with temperature, by roughly 15 kJ/mol in 100 K, and these rates give no reliable activation energy."}, "known_errors": "These calculations missed their check against measurements, in every method. On 31 measured rates of molecules in water, ωB97M-V's barriers are 13 kJ/mol (17%) off on average, which is over a hundredfold in rate. It orders 49 of 53 clearly different pairs of molecules' rates rightly, but its differences are about as far off as the measured ones are large. Against 19 etch rates of Si, Ge and their compounds, each taken as one site's barrier, it's 27 kJ/mol (30%) off, and orders only 16 of 21 clear pairs rightly, so it doesn't predict selectivities. Its 22 activation energies are 30 kJ/mol (51%) too low on average. No molecule tested an oxidation, fluoride's attack on Si, or any bond of Si or Ge but Si–O, and nothing tested HfO₂, ZrO₂, a low-k film or any III–V compound but AlN. For metals, ωB97M-V's barriers are 15 kJ/mol (29%) too low on average for eight exchanges on dissolved Al and Ga. Against nine etch rates of metals' oxides they are 44 (54%) too low, and order only 8 of 14 clear pairs rightly. In our own tests, three new searches in place of the one, with an earlier and less thorough way of following them up, moved 102 barriers by 4 kJ/mol (6%) on average, 13 of them by over 10, and by at most 26. Converging and vibrating the structures again in a triple-zeta basis on every atom moved 21 smaller cases' barriers by 1.2 kJ/mol (1.4%) on average, and by at most 4. The forces leave out the grid's response. Adding it, on a finer grid, moved 34 structures' free energies by 0.3 kJ/mol on average (0.4% of a typical barrier), and by at most 3.", "separate_reactants": {"about": "The zero of every level is the cluster alone at 1 mol/L, and the etchant together with its waters at 1 mol/L, each in the continuum. Its metal has taken up no more water there, so the other levels include any that it then binds.", "cluster": {"centre": "In2", "centre's_charge": 1.33, "centre's_neighbours": [{"atoms": "In2–As5", "group": "AsH₂, which leaves", "length_ang": 2.59, "bond_order": 0.94, "charge": -0.16}, {"atoms": "In2–O1", "group": "OH", "length_ang": 2.078, "bond_order": 0.55, "charge": -1.02, "hydrogen_bonds_accepted": 0, "angle_from_the_leaving_atom": 128}, {"atoms": "In2–O3", "group": "OH₂", "length_ang": 2.346, "bond_order": 0.23, "charge": -0.73, "hydrogen_bonds_accepted": 0, "angle_from_the_leaving_atom": 106}, {"atoms": "In2–O4", "group": "OH", "length_ang": 2.08, "bond_order": 0.55, "charge": -1.02, "hydrogen_bonds_accepted": 0, "angle_from_the_leaving_atom": 128}], "highest_filled_eV": -8.872, "lowest_empty_eV": 0.272}, "etchant_with_its_waters": {"molecules": "HF", "highest_filled_eV": -14.328}}, "mechanism": "binding first: the metal takes a new group, beside its waters or in place of one, and the bond breaks afterwards", "lowest_path_found": [{"point": "the reactants' complex", "molecules": "AsInH₇O₃⁺ + F⁻", "free_energy_at_25_C_kJ_per_mol": {"ωB97M-V": -27.1, "PBE0-D3(BJ)": -34.1, "r²SCAN-D4": -37.5, "LC-ωPBE-D3(BJ)": -28.5, "CCSD(T)": -17.2, "ωB97M-V in C-PCM": -22.6}, "energy_without_thermal_terms_by_ωB97M-V_kJ_per_mol": -74.4, "centre": "In2", "centre's_charge": 1.35, "centre's_neighbours": [{"atoms": "In2–As5", "group": "AsH₂, which leaves", "length_ang": 2.579, "bond_order": 0.99, "charge": -0.11}, {"atoms": "In2–O1", "group": "OH₂", "length_ang": 2.255, "bond_order": 0.3, "charge": -0.77, "hydrogen_bonds_accepted": 0, "angle_from_the_leaving_atom": 115}, {"atoms": "In2–O3", "group": "OH", "length_ang": 2.056, "bond_order": 0.59, "charge": -1.0, "hydrogen_bonds_accepted": 0, "angle_from_the_leaving_atom": 139}, {"atoms": "In2–O4", "group": "OH₂", "length_ang": 2.254, "bond_order": 0.3, "charge": -0.77, "hydrogen_bonds_accepted": 0, "angle_from_the_leaving_atom": 113}]}, {"point": "saddle 1", "what": "Between the two ends of its descents, H10 moves from O4 to F6 and H13 moves from F6 to As5.", "unstable_mode_per_cm": "572i", "that_mode_mostly_changes": ["F6–H13", "As5–H13"], "free_energy_at_25_C_kJ_per_mol": {"ωB97M-V": 67.5, "PBE0-D3(BJ)": 56.4, "r²SCAN-D4": 52.4, "LC-ωPBE-D3(BJ)": 48.0, "CCSD(T)": 79.9, "ωB97M-V in C-PCM": 89.5}, "energy_without_thermal_terms_by_ωB97M-V_kJ_per_mol": 34.8, "centre": "In2", "centre's_charge": 1.45, "centre's_neighbours": [{"atoms": "In2–As5", "group": "AsH₃, which leaves", "length_ang": 2.584, "bond_order": 0.76, "charge": 0.16}, {"atoms": "In2–O1", "group": "OH", "length_ang": 2.055, "bond_order": 0.6, "charge": -1.0, "hydrogen_bonds_accepted": 0, "angle_from_the_leaving_atom": 126}, {"atoms": "In2–O3", "group": "OH", "length_ang": 2.055, "bond_order": 0.6, "charge": -1.0, "hydrogen_bonds_accepted": 0, "angle_from_the_leaving_atom": 126}, {"atoms": "In2–O4", "group": "OH₂", "length_ang": 2.279, "bond_order": 0.28, "charge": -0.76, "hydrogen_bonds_accepted": 0, "angle_from_the_leaving_atom": 90}], "other_changing_bonds": [{"atoms": "As5–H13", "length_ang": 1.616, "bond_order": 0.74}, {"atoms": "F6–H13", "length_ang": 1.409, "bond_order": 0.2}]}, {"point": "intermediate 1", "what": "an intermediate with the bond whole, and no new group other than water on the metal", "molecules": "AsInH₆O₃ + HF", "free_energy_at_25_C_kJ_per_mol": {"ωB97M-V": 26.0, "PBE0-D3(BJ)": 22.2, "r²SCAN-D4": 20.2, "LC-ωPBE-D3(BJ)": 5.0, "CCSD(T)": 35.1, "ωB97M-V in C-PCM": 51.5}, "energy_without_thermal_terms_by_ωB97M-V_kJ_per_mol": 0.8, "centre": "In2", "centre's_charge": 1.5, "centre's_neighbours": [{"atoms": "In2–As5", "group": "AsH₃, which leaves", "length_ang": 2.644, "bond_order": 0.62, "charge": 0.34}, {"atoms": "In2–O1", "group": "OH", "length_ang": 2.06, "bond_order": 0.59, "charge": -1.0, "hydrogen_bonds_accepted": 0, "angle_from_the_leaving_atom": 115}, {"atoms": "In2–O3", "group": "OH", "length_ang": 2.058, "bond_order": 0.59, "charge": -1.0, "hydrogen_bonds_accepted": 0, "angle_from_the_leaving_atom": 116}, {"atoms": "In2–O4", "group": "OH", "length_ang": 2.121, "bond_order": 0.44, "charge": -0.88, "hydrogen_bonds_accepted": 1, "angle_from_the_leaving_atom": 101}]}, {"point": "saddle 2", "what": "Between the two ends of its descents, In2–F6 forms and H13 moves from F6 to O4.", "unstable_mode_per_cm": "116i", "that_mode_mostly_changes": ["In2–F6", "F6–H13"], "free_energy_at_25_C_kJ_per_mol": {"ωB97M-V": 48.9, "PBE0-D3(BJ)": 49.9, "r²SCAN-D4": 41.5, "LC-ωPBE-D3(BJ)": 31.0, "CCSD(T)": 63.6, "ωB97M-V in C-PCM": 73.7}, "energy_without_thermal_terms_by_ωB97M-V_kJ_per_mol": 14.1, "centre": "In2", "centre's_charge": 1.49, "centre's_neighbours": [{"atoms": "In2–As5", "group": "AsH₃, which leaves", "length_ang": 2.63, "bond_order": 0.64, "charge": 0.35}, {"atoms": "In2–O1", "group": "OH", "length_ang": 2.05, "bond_order": 0.6, "charge": -0.99, "hydrogen_bonds_accepted": 0, "angle_from_the_leaving_atom": 123}, {"atoms": "In2–O3", "group": "OH", "length_ang": 2.064, "bond_order": 0.58, "charge": -1.01, "hydrogen_bonds_accepted": 0, "angle_from_the_leaving_atom": 112}, {"atoms": "In2–O4", "group": "OH₂", "length_ang": 2.218, "bond_order": 0.31, "charge": -0.79, "hydrogen_bonds_accepted": 0, "angle_from_the_leaving_atom": 104}, {"atoms": "In2–F6", "group": "F", "length_ang": 2.728, "bond_order": 0.12, "charge": -0.74, "hydrogen_bonds_accepted": 1, "angle_from_the_leaving_atom": 81}], "other_changing_bonds": [{"atoms": "O4–H13", "length_ang": 1.061, "bond_order": 0.59}, {"atoms": "F6–H13", "length_ang": 1.364, "bond_order": 0.23}]}, {"point": "intermediate 2", "what": "an intermediate with the bond whole, and a new group other than water on the metal", "molecules": "AsInH₇O₃F", "free_energy_at_25_C_kJ_per_mol": {"ωB97M-V": 6.7, "PBE0-D3(BJ)": 14.9, "r²SCAN-D4": 4.0, "LC-ωPBE-D3(BJ)": -7.7, "CCSD(T)": 17.2, "ωB97M-V in C-PCM": 23.6}, "energy_without_thermal_terms_by_ωB97M-V_kJ_per_mol": -27.8, "centre": "In2", "centre's_charge": 1.49, "centre's_neighbours": [{"atoms": "In2–As5", "group": "AsH₃, which leaves", "length_ang": 2.677, "bond_order": 0.57, "charge": 0.32}, {"atoms": "In2–O1", "group": "OH", "length_ang": 2.069, "bond_order": 0.57, "charge": -1.01, "hydrogen_bonds_accepted": 0, "angle_from_the_leaving_atom": 117}, {"atoms": "In2–O3", "group": "OH", "length_ang": 2.069, "bond_order": 0.57, "charge": -1.01, "hydrogen_bonds_accepted": 0, "angle_from_the_leaving_atom": 116}, {"atoms": "In2–O4", "group": "OH₂", "length_ang": 2.408, "bond_order": 0.2, "charge": -0.73, "hydrogen_bonds_accepted": 0, "angle_from_the_leaving_atom": 88}, {"atoms": "In2–F6", "group": "F", "length_ang": 2.104, "bond_order": 0.4, "charge": -0.75, "hydrogen_bonds_accepted": 0, "angle_from_the_leaving_atom": 94}], "imaginary_modes_counted_as_real_per_cm": ["54i"]}, {"point": "saddle 3", "what": "Between the two ends of its descents, In2–As5 breaks.", "unstable_mode_per_cm": "69i", "that_mode_mostly_changes": ["In2–As5"], "free_energy_at_25_C_kJ_per_mol": {"ωB97M-V": 20.4, "PBE0-D3(BJ)": 30.5, "r²SCAN-D4": 20.1, "LC-ωPBE-D3(BJ)": 13.3, "CCSD(T)": 26.7, "ωB97M-V in C-PCM": 31.9}, "energy_without_thermal_terms_by_ωB97M-V_kJ_per_mol": -7.5, "note": "By ωB97M-V, with the thermal terms, it lies under a neighbouring minimum, and so is no barrier from that side.", "centre": "In2", "centre's_charge": 1.65, "centre's_neighbours": [{"atoms": "In2–As5", "group": "AsH₃, which leaves", "length_ang": 3.637, "bond_order": 0.12, "charge": 0.15}, {"atoms": "In2–O1", "group": "OH", "length_ang": 2.035, "bond_order": 0.62, "charge": -0.99, "hydrogen_bonds_accepted": 0, "angle_from_the_leaving_atom": 78}, {"atoms": "In2–O3", "group": "OH", "length_ang": 2.034, "bond_order": 0.63, "charge": -0.98, "hydrogen_bonds_accepted": 0, "angle_from_the_leaving_atom": 76}, {"atoms": "In2–O4", "group": "OH₂", "length_ang": 2.241, "bond_order": 0.28, "charge": -0.71, "hydrogen_bonds_accepted": 0, "angle_from_the_leaving_atom": 69}, {"atoms": "In2–F6", "group": "F", "length_ang": 2.038, "bond_order": 0.47, "charge": -0.71, "hydrogen_bonds_accepted": 0, "angle_from_the_leaving_atom": 163}], "other_imaginary_modes_counted_as_real_per_cm": ["18i"]}, {"point": "the products' complex", "molecules": "InH₄O₃F + AsH₃", "free_energy_at_25_C_kJ_per_mol": {"ωB97M-V": 21.5, "PBE0-D3(BJ)": 28.8, "r²SCAN-D4": 20.8, "LC-ωPBE-D3(BJ)": 12.4, "CCSD(T)": 25.9, "ωB97M-V in C-PCM": 35.0}, "energy_without_thermal_terms_by_ωB97M-V_kJ_per_mol": -8.3, "centre": "In2", "centre's_charge": 1.69, "centre's_neighbours": [{"atoms": "In2–As5", "group": "AsH₃, which leaves", "length_ang": 4.152, "bond_order": 0.04, "charge": 0.14}, {"atoms": "In2–O1", "group": "OH", "length_ang": 2.035, "bond_order": 0.62, "charge": -0.98, "hydrogen_bonds_accepted": 0}, {"atoms": "In2–O3", "group": "OH", "length_ang": 2.031, "bond_order": 0.64, "charge": -0.98, "hydrogen_bonds_accepted": 0}, {"atoms": "In2–O4", "group": "OH₂", "length_ang": 2.224, "bond_order": 0.29, "charge": -0.72, "hydrogen_bonds_accepted": 0}, {"atoms": "In2–F6", "group": "F", "length_ang": 2.037, "bond_order": 0.47, "charge": -0.71, "hydrogen_bonds_accepted": 0}]}], "barrier": {"at_25_C_kJ_per_mol": {"ωB97M-V": 118.8, "PBE0-D3(BJ)": 102.9, "r²SCAN-D4": 107.6, "LC-ωPBE-D3(BJ)": 98.3, "CCSD(T)": 124.3, "ωB97M-V in C-PCM": 147.3}, "range_over_the_methods_kJ_per_mol": 49.0, "that_range_as_percent_of_ωB97M-V's_barrier": 41, "by_ωB97M-V_it_runs": "from intermediate 3, a side well that is reached more easily than that top, to saddle 1", "its_parts_by_ωB97M-V_kJ_per_mol": {"energy_in_a_vacuum": 148.7, "the_continuum": -27.3, "zero_point_energy": -10.4, "thermal_enthalpy": -6.3, "minus_T_times_entropy": 14.2}, "the_same_rise_by_the_structures'_B3LYP-D4_kJ_per_mol": 107.5}, "rates": [{"celsius": 25, "barrier_by_ωB97M-V_kJ_per_mol": 118.8, "log10_of_the_rate_per_second_with_1_mol_per_L_of_etchant": {"ωB97M-V": -8.0, "PBE0-D3(BJ)": -5.2, "r²SCAN-D4": -6.1, "LC-ωPBE-D3(BJ)": -4.4, "CCSD(T)": -9.0, "ωB97M-V in C-PCM": -13.0}}, {"celsius": 80, "barrier_by_ωB97M-V_kJ_per_mol": 121.0, "log10_of_the_rate_per_second_with_1_mol_per_L_of_etchant": {"ωB97M-V": -5.0, "PBE0-D3(BJ)": -2.7, "r²SCAN-D4": -3.4, "LC-ωPBE-D3(BJ)": -2.0, "CCSD(T)": -5.8, "ωB97M-V in C-PCM": -9.2}}], "another_path": {"mechanism": "binding first: the metal takes a new group, beside its waters or in place of one, and the bond breaks afterwards", "points": ["the reactants' complex", {"point": "saddle 4", "what": "Between the two ends of its descents, In2–F6 forms and H13 moves from F6 to O1.", "unstable_mode_per_cm": "107i", "that_mode_mostly_changes": ["In2–F6"], "free_energy_at_25_C_kJ_per_mol": {"ωB97M-V": -4.1, "PBE0-D3(BJ)": -7.4, "r²SCAN-D4": -14.1, "LC-ωPBE-D3(BJ)": -4.8, "CCSD(T)": 6.1, "ωB97M-V in C-PCM": -3.4}, "energy_without_thermal_terms_by_ωB97M-V_kJ_per_mol": -43.0, "centre": "In2", "centre's_charge": 1.32, "centre's_neighbours": [{"atoms": "In2–As5", "group": "AsH₂, which leaves", "length_ang": 2.579, "bond_order": 0.98, "charge": -0.11}, {"atoms": "In2–O1", "group": "OH₂", "length_ang": 2.218, "bond_order": 0.31, "charge": -0.8, "hydrogen_bonds_accepted": 0, "angle_from_the_leaving_atom": 118}, {"atoms": "In2–O3", "group": "OH", "length_ang": 2.056, "bond_order": 0.59, "charge": -0.99, "hydrogen_bonds_accepted": 0, "angle_from_the_leaving_atom": 144}, {"atoms": "In2–O4", "group": "OH₂", "length_ang": 2.321, "bond_order": 0.24, "charge": -0.72, "hydrogen_bonds_accepted": 0, "angle_from_the_leaving_atom": 105}, {"atoms": "In2–F6", "group": "F", "length_ang": 2.852, "bond_order": 0.11, "charge": -0.74, "hydrogen_bonds_accepted": 1, "angle_from_the_leaving_atom": 95}], "other_changing_bonds": [{"atoms": "O1–H13", "length_ang": 1.081, "bond_order": 0.57}, {"atoms": "F6–H13", "length_ang": 1.315, "bond_order": 0.27}], "other_imaginary_modes_counted_as_real_per_cm": ["49i"]}, {"point": "intermediate 3", "what": "an intermediate with the bond whole, and a new group other than water on the metal", "molecules": "AsInH₇O₃F", "free_energy_at_25_C_kJ_per_mol": {"ωB97M-V": -51.3, "PBE0-D3(BJ)": -46.4, "r²SCAN-D4": -55.2, "LC-ωPBE-D3(BJ)": -50.4, "CCSD(T)": -44.4, "ωB97M-V in C-PCM": -57.8}, "energy_without_thermal_terms_by_ωB97M-V_kJ_per_mol": -86.6, "centre": "In2", "centre's_charge": 1.33, "centre's_neighbours": [{"atoms": "In2–As5", "group": "AsH₂, which leaves", "length_ang": 2.589, "bond_order": 0.94, "charge": -0.17}, {"atoms": "In2–O1", "group": "OH₂", "length_ang": 2.43, "bond_order": 0.2, "charge": -0.73, "hydrogen_bonds_accepted": 0, "angle_from_the_leaving_atom": 97}, {"atoms": "In2–O3", "group": "OH", "length_ang": 2.079, "bond_order": 0.55, "charge": -1.02, "hydrogen_bonds_accepted": 0, "angle_from_the_leaving_atom": 138}, {"atoms": "In2–O4", "group": "OH₂", "length_ang": 2.413, "bond_order": 0.21, "charge": -0.73, "hydrogen_bonds_accepted": 0, "angle_from_the_leaving_atom": 96}, {"atoms": "In2–F6", "group": "F", "length_ang": 2.078, "bond_order": 0.41, "charge": -0.74, "hydrogen_bonds_accepted": 0, "angle_from_the_leaving_atom": 120}], "imaginary_modes_counted_as_real_per_cm": ["84i", "9i"]}, {"point": "saddle 5", "what": "Between the two ends of its descents, H10 moves from O4 to O1 and H13 moves from O1 to As5.", "unstable_mode_per_cm": "1159i", "that_mode_mostly_changes": ["O1–H13", "As5–H13"], "free_energy_at_25_C_kJ_per_mol": {"ωB97M-V": 68.4, "PBE0-D3(BJ)": 54.8, "r²SCAN-D4": 47.7, "LC-ωPBE-D3(BJ)": 50.1, "CCSD(T)": 80.7, "ωB97M-V in C-PCM": 78.7}, "energy_without_thermal_terms_by_ωB97M-V_kJ_per_mol": 34.4, "centre": "In2", "centre's_charge": 1.45, "centre's_neighbours": [{"atoms": "In2–As5", "group": "AsH₃, which leaves", "length_ang": 2.59, "bond_order": 0.77, "charge": 0.07}, {"atoms": "In2–O3", "group": "OH", "length_ang": 2.064, "bond_order": 0.58, "charge": -1.0, "hydrogen_bonds_accepted": 0, "angle_from_the_leaving_atom": 130}, {"atoms": "In2–O4", "group": "OH", "length_ang": 2.126, "bond_order": 0.46, "charge": -0.95, "hydrogen_bonds_accepted": 1, "angle_from_the_leaving_atom": 95}, {"atoms": "In2–F6", "group": "F", "length_ang": 2.062, "bond_order": 0.44, "charge": -0.73, "hydrogen_bonds_accepted": 0, "angle_from_the_leaving_atom": 116}], "other_changing_bonds": [{"atoms": "O1–H10", "length_ang": 1.034, "bond_order": 0.65}, {"atoms": "O1–H13", "length_ang": 1.362, "bond_order": 0.3}, {"atoms": "O4–H10", "length_ang": 1.551, "bond_order": 0.19}, {"atoms": "As5–H13", "length_ang": 1.691, "bond_order": 0.63}]}, "intermediate 2", "saddle 3", "the products' complex"], "barrier_at_25_C_kJ_per_mol": {"ωB97M-V": 119.7, "PBE0-D3(BJ)": 101.3, "r²SCAN-D4": 102.9, "LC-ωPBE-D3(BJ)": 100.5, "CCSD(T)": 125.2, "ωB97M-V in C-PCM": 136.5}}, "a_third_path": {"mechanism": "binding first: the metal takes a new group, beside its waters or in place of one, and the bond breaks afterwards", "points": ["the reactants' complex", "saddle 4", "intermediate 3", {"point": "saddle 6", "what": "Between the two ends of its descents, H13 moves from O4 to F6.", "unstable_mode_per_cm": "89i", "that_mode_mostly_changes": ["F6–H13"], "free_energy_at_25_C_kJ_per_mol": {"ωB97M-V": 72.6, "PBE0-D3(BJ)": 68.7, "r²SCAN-D4": 65.3, "LC-ωPBE-D3(BJ)": 64.6, "CCSD(T)": 82.3, "ωB97M-V in C-PCM": 95.1}, "energy_without_thermal_terms_by_ωB97M-V_kJ_per_mol": 32.4, "centre": "In2", "centre's_charge": 1.37, "centre's_neighbours": [{"atoms": "In2–As5", "group": "AsH₂, which leaves", "length_ang": 2.594, "bond_order": 0.85, "charge": -0.18}, {"atoms": "In2–O1", "group": "OH", "length_ang": 2.09, "bond_order": 0.54, "charge": -1.03, "hydrogen_bonds_accepted": 0, "angle_from_the_leaving_atom": 125}, {"atoms": "In2–O3", "group": "OH", "length_ang": 2.089, "bond_order": 0.54, "charge": -1.03, "hydrogen_bonds_accepted": 0, "angle_from_the_leaving_atom": 125}, {"atoms": "In2–F6", "group": "F", "length_ang": 2.105, "bond_order": 0.39, "charge": -0.75, "hydrogen_bonds_accepted": 0, "angle_from_the_leaving_atom": 104}], "other_changing_bonds": [{"atoms": "F6–H13", "length_ang": 2.859, "bond_order": 0}]}, {"point": "intermediate 4", "what": "an intermediate with the bond whole, and a new group other than water on the metal", "molecules": "AsInH₅O₂F + H₂O", "free_energy_at_25_C_kJ_per_mol": {"ωB97M-V": 9.0, "PBE0-D3(BJ)": 3.5, "r²SCAN-D4": -1.0, "LC-ωPBE-D3(BJ)": 8.2, "CCSD(T)": 16.2, "ωB97M-V in C-PCM": 19.2}, "energy_without_thermal_terms_by_ωB97M-V_kJ_per_mol": -27.4, "centre": "In2", "centre's_charge": 1.32, "centre's_neighbours": [{"atoms": "In2–As5", "group": "AsH₂, which leaves", "length_ang": 2.588, "bond_order": 0.95, "charge": -0.13}, {"atoms": "In2–O1", "group": "OH", "length_ang": 2.076, "bond_order": 0.56, "charge": -1.01, "hydrogen_bonds_accepted": 0, "angle_from_the_leaving_atom": 129}, {"atoms": "In2–O3", "group": "OH", "length_ang": 2.076, "bond_order": 0.56, "charge": -1.02, "hydrogen_bonds_accepted": 0, "angle_from_the_leaving_atom": 124}, {"atoms": "In2–F6", "group": "FH", "length_ang": 2.341, "bond_order": 0.2, "charge": -0.54, "hydrogen_bonds_accepted": 0, "angle_from_the_leaving_atom": 105}]}, {"point": "saddle 7", "what": "Between the two ends of its descents, H8 moves from F6 to O4 and H9 moves from O4 to As5.", "unstable_mode_per_cm": "1180i", "that_mode_mostly_changes": ["O4–H9", "As5–H9"], "free_energy_at_25_C_kJ_per_mol": {"ωB97M-V": 66.3, "PBE0-D3(BJ)": 54.2, "r²SCAN-D4": 46.4, "LC-ωPBE-D3(BJ)": 50.1, "CCSD(T)": 77.4, "ωB97M-V in C-PCM": 82.1}, "energy_without_thermal_terms_by_ωB97M-V_kJ_per_mol": 33.0, "centre": "In2", "centre's_charge": 1.43, "centre's_neighbours": [{"atoms": "In2–As5", "group": "AsH₃, which leaves", "length_ang": 2.59, "bond_order": 0.78, "charge": 0.06}, {"atoms": "In2–O1", "group": "OH", "length_ang": 2.067, "bond_order": 0.58, "charge": -1.01, "hydrogen_bonds_accepted": 0, "angle_from_the_leaving_atom": 125}, {"atoms": "In2–O3", "group": "OH", "length_ang": 2.066, "bond_order": 0.58, "charge": -1.01, "hydrogen_bonds_accepted": 0, "angle_from_the_leaving_atom": 126}, {"atoms": "In2–F6", "group": "F", "length_ang": 2.149, "bond_order": 0.33, "charge": -0.69, "hydrogen_bonds_accepted": 1, "angle_from_the_leaving_atom": 93}], "other_changing_bonds": [{"atoms": "O4–H9", "length_ang": 1.328, "bond_order": 0.32}, {"atoms": "As5–H9", "length_ang": 1.71, "bond_order": 0.6}]}, "intermediate 2", "saddle 3", "the products' complex"], "barrier_at_25_C_kJ_per_mol": {"ωB97M-V": 123.9, "PBE0-D3(BJ)": 115.2, "r²SCAN-D4": 120.5, "LC-ωPBE-D3(BJ)": 115.0, "CCSD(T)": 126.7, "ωB97M-V in C-PCM": 152.8}}, "net_reaction": {"about": "That bond's reaction with the neutral reagent, between separate molecules in the continuum with no explicit water, each at 1 mol/L but for water, which is pure. Against eight measured equilibria, ωB97M-V's net reactions are 28 kJ/mol (109%) too favourable for the four in which HF replaces a borate's OH, and 6 (47%) off on average for the rest. Against the NBS tables (Wagman et al., J. Phys. Chem. Ref. Data 11, Suppl. 2, 1982), ωB97M-V in SMD hydrates a lone HF 14 kJ/mol (43%) too weakly, and a water 4 kJ/mol (16%) too strongly, which by itself makes the side with HF too high.", "smiles": "F + [OH][In]([OH])(<-[OH2])[AsH2] >> [AsH3] + [OH][In]([OH])(<-[OH2])[F]", "free_energy_at_25_C_kJ_per_mol": {"ωB97M-V": -2.2, "PBE0-D3(BJ)": 9.6, "r²SCAN-D4": -1.9, "LC-ωPBE-D3(BJ)": -8.7, "CCSD(T)": 0.4, "ωB97M-V in C-PCM": 1.5}, "energy_without_thermal_terms_by_ωB97M-V_kJ_per_mol": 9.4}, "starts_in_the_search": 11937, "series": ["In(OH)₂(H₂O) bound to an element of group V, in which what changes is the group that leaves", "M(OH)₂(H₂O)–AsH₂, in which what changes is the element M", "In(OH)₂(H₂O)–AsH₂ with each etchant"], "structures_ang": {"the separate cluster": ["O -0.539 2.284 -0.703", "In -0.107 0.570 0.389", "O -0.529 -0.839 -1.438", "O -1.982 0.349 1.265", "As 2.180 -0.184 1.342", "H 0.273 2.638 -1.095", "H -0.407 -1.780 -1.226", "H -1.444 -0.767 -1.762", "H -1.946 -0.334 1.951", "H 2.767 -0.292 -0.064", "H 1.734 -1.646 1.341"], "the reactants' complex": ["O 1.563 0.428 -0.325", "In -0.312 -0.770 0.045", "O -0.313 -1.724 -1.776", "O -1.380 1.076 -0.684", "As -0.811 -1.308 2.518", "F 0.561 2.550 -1.119", "H 2.074 0.562 0.490", "H -0.484 -2.670 -1.653", "H -1.885 0.907 -1.497", "H -0.657 1.772 -0.922", "H 0.458 -2.151 2.621", "H -0.082 -0.036 2.948", "H 1.266 1.363 -0.647"], "saddle 1": ["O 2.730 -0.460 0.364", "In 0.694 -0.550 0.633", "O 0.434 -2.370 1.550", "O -0.039 -1.009 -1.476", "As -0.920 1.465 0.752", "F -1.727 0.826 -2.024", "H 2.979 0.424 0.052", "H -0.480 -2.451 1.864", "H 0.673 -1.024 -2.136", "H -0.700 -0.296 -1.775", "H -0.195 2.742 1.048", "H -1.898 1.345 1.879", "H -1.550 1.359 -0.732"], "intermediate 1": ["O -0.469 1.936 1.748", "In 0.426 0.834 0.255", "O 2.227 1.766 -0.097", "O -0.762 0.882 -1.501", "As 0.558 -1.769 0.701", "F -2.370 -0.857 -1.659", "H -1.262 1.472 2.058", "H 2.747 1.246 -0.729", "H -1.192 1.744 -1.609", "H 0.732 -2.611 -0.525", "H -0.651 -2.363 1.356", "H 1.681 -2.214 1.586", "H -1.663 -0.067 -1.585"], "saddle 2": ["O -0.907 1.843 1.489", "In 0.233 0.682 0.242", "O 1.996 1.739 0.054", "O -0.583 0.761 -1.819", "As 0.648 -1.883 0.647", "F -2.219 -0.284 -0.461", "H -1.807 1.481 1.493", "H 2.674 1.167 -0.337", "H -0.800 1.665 -2.099", "H 0.432 -2.737 -0.564", "H -0.238 -2.507 1.680", "H 2.030 -2.243 1.097", "H -1.460 0.316 -1.422"], "intermediate 2": ["O -0.925 1.761 1.471", "In -0.677 0.507 -0.156", "O -0.507 1.195 -2.101", "O 1.560 1.389 -0.027", "As 0.363 -1.912 0.327", "F -2.657 -0.193 -0.274", "H -1.825 1.653 1.812", "H -1.297 0.924 -2.594", "H 2.166 0.954 -0.649", "H -0.009 -2.992 -0.647", "H -0.011 -2.535 1.640", "H 1.860 -2.006 0.350", "H 1.959 1.253 0.848"], "saddle 3": ["O -1.681 -1.651 0.244", "In 0.347 -1.490 0.191", "O 1.545 -1.003 -1.379", "O 0.780 -0.021 1.828", "As -0.695 1.870 -0.734", "F 1.241 -3.068 1.120", "H -1.922 -2.352 0.871", "H 1.203 -0.189 -1.783", "H 0.548 0.869 1.496", "H 0.113 2.896 -1.517", "H -1.352 1.287 -1.977", "H -1.843 2.828 -0.448", "H 1.718 0.024 2.086"], "the products' complex": ["O 0.190 -1.885 1.039", "In 1.322 -0.194 1.054", "O 2.506 0.437 2.579", "O -0.192 1.414 0.799", "As -1.670 -0.041 -1.821", "F 2.353 0.104 -0.677", "H -0.396 -1.850 0.265", "H 2.173 0.078 3.417", "H -0.758 1.192 0.018", "H -1.049 0.057 -3.206", "H -3.102 -0.047 -2.331", "H -1.563 -1.557 -1.754", "H 0.185 2.294 0.619"], "saddle 4": ["O -0.755 1.831 0.600", "In 0.002 -0.075 -0.242", "O -1.712 -0.408 -1.328", "O -0.799 -1.063 1.700", "As 2.545 -0.500 -0.185", "F 0.189 2.498 -1.459", "H -0.242 2.130 1.368", "H -1.512 -0.972 -2.091", "H -0.500 -1.981 1.816", "H -1.771 -1.103 1.733", "H 2.319 -1.990 0.064", "H 2.594 -0.692 -1.700", "H -0.358 2.327 -0.275"], "intermediate 3": ["O -0.088 -0.160 -2.351", "In -0.001 0.258 0.041", "O -1.931 -0.489 0.235", "O -0.387 0.975 2.313", "As 2.418 -0.584 0.422", "F -0.335 2.231 -0.517", "H 0.169 -1.075 -2.554", "H 0.282 1.607 2.622", "H -1.238 1.430 2.428", "H -2.180 -0.944 -0.583", "H 1.945 -1.633 1.425", "H 2.321 -1.560 -0.748", "H -0.975 -0.056 -2.733"], "saddle 5": ["O -1.779 1.499 -0.548", "In 0.939 -0.657 0.734", "O 2.949 -0.277 1.010", "O -0.219 0.982 1.435", "As -0.396 -0.980 -1.462", "F 0.631 -2.069 2.204", "H -2.697 1.346 -0.268", "H 3.333 0.037 0.177", "H 0.333 1.695 1.790", "H -1.191 1.386 0.295", "H -1.055 -2.327 -1.501", "H 0.514 -1.020 -2.654", "H -1.362 0.385 -1.212"], "saddle 6": ["O -0.881 1.111 -2.859", "In -0.530 -0.198 -1.269", "O -1.315 -1.931 -2.133", "O 0.089 0.858 2.858", "As 1.566 -0.129 0.257", "F -2.118 0.330 0.008", "H -0.402 1.940 -2.709", "H -1.025 -2.705 -1.629", "H 0.122 0.200 3.584", "H 0.706 0.532 2.098", "H 2.498 0.636 -0.662", "H 2.116 -1.507 -0.047", "H -0.827 0.862 2.503"], "intermediate 4": ["O -1.489 -2.456 0.717", "In -0.152 -1.300 -0.372", "O 1.597 -2.407 -0.203", "O 0.320 2.339 0.859", "As -0.607 0.372 -2.295", "F 0.355 0.048 1.474", "H 0.361 1.084 1.215", "H 1.478 -3.089 0.476", "H 1.194 2.755 0.955", "H 0.125 2.351 -0.097", "H 0.666 1.152 -1.971", "H -1.464 1.246 -1.380", "H -2.383 -2.095 0.623"], "saddle 7": ["O -1.245 -2.733 -0.655", "In -0.338 -0.889 -0.872", "O -0.594 -0.539 -2.893", "O -0.497 1.830 1.725", "As 1.581 0.025 0.607", "F -1.795 0.436 -0.014", "H -1.064 -3.081 0.231", "H -1.110 1.378 1.062", "H 0.623 1.185 1.419", "H -0.085 0.242 -3.156", "H 2.209 -1.097 1.381", "H 2.712 0.492 -0.262", "H -0.397 2.751 1.426"]}, "run_times": ["search by a learned potential (OrbMol-v2) plus a model of solvation, 4 runs (11 to 13 atoms): 110 to 1,269 s each on 16 vCPUs (AMD EPYC).", "convergence of saddles, with the descents to their ends, by B3LYP-D4 in C-PCM water, in PySCF, 9 runs (13 atoms): 244 to 630 s each on 4 vCPUs (AMD EPYC, Intel Xeon).", "relaxation of the lowest candidates by B3LYP-D4 in C-PCM water, in PySCF, 16 runs (2 to 13 atoms): 12 to 372 s each on 4 vCPUs (AMD EPYC, Intel Xeon).", "vibrations by B3LYP-D4 in C-PCM water, in PySCF, 15 runs (13 atoms): 123 to 198 s each on 16 vCPUs (AMD EPYC, Intel Xeon).", "def2-TZVPD single points in PySCF, in four functionals in SMD water, and in ωB97M-V also in C-PCM and a vacuum, 20 runs (2 to 13 atoms): 11 to 340 s each on 4 vCPUs (AMD EPYC, Intel Xeon).", "vibrations by B3LYP-D4 in C-PCM water, in PySCF, 4 runs (2 to 11 atoms): 7 to 252 s each on 4 vCPUs (AMD EPYC).", "search by a learned potential (OrbMol-v2) plus a model of solvation, 3 runs (2 to 9 atoms): 11 to 129 s each on 4 vCPUs (AMD EPYC)."]}